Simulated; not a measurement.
{"formula": "SbP2O6F", "space_group": "C2/c", "property": "Bader charges", "method": {"name": "r²SCAN, with Bader's analysis of the density", "program": "our DFT code", "known_error": "In our tests on over 100 crystals, our DFT code's and VASP's mean charges of an element differed by 0.01 e in the median, and by about 0.3 e at most, in perchlorates, where our DFT code's match a calculation with all the electrons."}, "notes": ["Sites are numbered by element in the order of the structure's list, and are given only where an element's atoms differ by 0.05 e or more.", "A Bader charge is not an oxidation state: in a salt it's usually smaller, and in an alloy it also counts how the atoms share the space.", "Our own script averages the atoms' charges, and gives any maximum of the density on a bond between two like atoms of a non-metal or metalloid to those atoms.", "The values leave out spin–orbit coupling.", "The remaining notes are on the crystal's structure and ground state.", "The gap in r²SCAN is typically 20 to 30% too narrow, by our tests."], "caution": "The crystal's structure or ground state is in some doubt; see the notes after the results.", "structure": {"cell": {"a": 13.266, "b": 11.79, "c": 4.379, "beta": 116.12}, "sites": [["Sb", "4e", 0, 0.2394, 0.25], ["P", "8f", 0.2348, 0.0802, 0.5316], ["O", "8f", 0.1121, 0.1094, 0.4162], ["O", "8f", 0.1782, 0.3378, 0.265], ["O", "8f", 0.2485, 0.4583, 0.7903], ["F", "4e", 0, 0.7906, 0.25]], "relaxed_in": "r²SCAN", "starting_structure": "a calculated one from the Alexandria database"}, "values": {"mean_charges_e": {"Sb": 2.24, "P": 3.88, "O": -1.54, "F": -0.77}, "charges_of_unlike_sites_e": {"O1": -1.49, "O2": -1.53, "O3": -1.6}, "mean_basin_volumes_Å3": {"Sb": 19.5, "P": 2.9, "O": 16.6, "F": 16.5}}, "ground_state": {"method": "r²SCAN", "program": "our DFT code", "energy_above_hull_meV_per_atom": 41, "magnetic_order": "none"}, "notes_on_the_results": {"notes": ["The basins leave out 8% of the cell, where the density is under 0.001 electrons per bohr³.", "The remaining notes are on the crystal's structure and ground state.", "The crystal's relaxation moved far from the starting structure."]}, "run_times": {"this_property": ["Our DFT code, r²SCAN single point with Bader charges (20 atoms, 135 k-points): 14 s on 16 vCPUs (AMD EPYC)."]}}